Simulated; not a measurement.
{"formula": "MgRh6Ge4", "space_group": "P-6m2", "property": "optical response and colour of a metal", "method": {"name": "r²SCAN", "program": "dft", "known_error": "In our tests on 21 metals, its reflectance near 633 nm missed the measured one by 4 percentage points in the median, but by 19 to 28 in copper, TiN and AuAl₂, and in an earlier test by 38 in VN."}, "notes": ["The spectrum is that of independent particles, without local fields or spin–orbit coupling. The free electrons' damping isn't calculated, but taken as 0.1 eV. The transitions between bands are smeared by 0.1 eV, and their lifetimes, which would smooth peaks and dips, are left out.", "A reflectance is a flat surface's at normal incidence, and the colour is that of its mirror reflection in daylight. They and ε are means over polarisations. The film is free-standing and has that mean ε, and the sunlight is AM1.5G. The sphere is far smaller than the wavelength, and a value for a range is a mean over photon energy.", "The lowest plasmon is taken as the first energy at which ε₁ rises through zero with an ε₂ under 2, or under 5 if that zero is sharp. The strongest peak of energy loss can lie far higher. Over 8 eV ε₁ often grazes zero, so the plasmon can be many eV wide, and another zero could have counted. Its energy hasn't been tested against measurement."], "structure": {"cell": {"a": 7.201, "c": 3.686}, "sites": [["Mg", "1a", 0, 0, 0], ["Rh", "3j", 0.5339, 0.4661, 0], ["Rh", "3k", 0.1936, 0.8064, 0.5], ["Ge", "1c", "1/3", "2/3", 0], ["Ge", "3k", 0.8046, 0.1954, 0.5]], "relaxed_in": "r²SCAN", "starting_structure": "a calculated one, made by putting other elements into a structure from the Materials Project or the Crystallography Open Database and relaxing it with the learned potential PET-OMat"}, "values": {"unscreened_plasma_energy_of_free_electrons_eV": 3.22, "least_unscreened_plasma_energy_over_polarisations_eV": 3.02, "polarisation_of_plasmon_and_onset": "along c", "lowest_plasmon_eV": 20.24, "interband_onset_eV": null, "reflectance_percent": {"450 nm": 45, "550 nm": 50, "633 nm": 51, "650 nm": 52}, "permittivity_at_633_nm": {"ε1": 1.2, "ε2": 18}, "interband_ε2": {"0.5 eV": 43, "0.75 eV": 33, "1 eV": 30, "1.25 eV": 31, "1.5 eV": 28, "2 eV": 17, "3 eV": 13, "5 eV": 9.6}, "colour_CIELAB": {"L*": 76, "a*": -2, "b*": 4, "C*": 5}, "sunlight_absorbed_by_an_opaque_piece_percent": 46, "daylight_through_a_10_nm_film_percent": 25, "width_of_hyperbolic_range_eV": 0.0, "absorption_of_a_small_sphere_in_water_um2_per_um3": {"400 to 700 nm": 15, "700 to 1350 nm": 4.6}, "mean_interband_ε2_from_800_to_2500_nm": 32}, "ground_state": {"method": "r²SCAN", "program": "dft", "energy_above_hull_meV_per_atom": 2, "magnetic_order": "none"}, "notes_on_the_results": {"notes": ["The free electrons' plasma energy is 3.22 eV (3.0 across c and 3.6 along c). The plasmon is given for light polarised along c, where the crystal conducts best. That polarisation's ε₁ first rises through zero at 0.71 eV, but with an ε₂ of 18 that is too damped to count as a plasmon. The lowest zero that is sharp, or has little loss, is the plasmon at 20.24 eV.", "For light polarised along c, the ε₂ of the transitions between bands is already over 1 at 0.3 eV, the lowest energy that is looked at, so no onset is given. A clear window, in which it stays under 1 just above the plasmon, is looked for only where the plasmon lies under 5 eV.", "At 633 nm, by axis, ε is −1.1 + 19i across c and 5.9 + 16i along c. Depending on the polarisation, it reflects 54% across c and 46% along c, a contrast of 8 points.", "The absorption of a small sphere of it in water has no strong, clear peak between 0.5 and 5 eV, but rises to 51 μm² per μm³ by 5 eV. The sphere's plasmon needs ε₁ near −3.5 and a small ε₂.", "From 1.39 eV to 2.05 eV, ε₁ is negative for one polarisation and positive for another, and that is the widest of several such stretches. But to count as hyperbolic it has to be larger in size than ε₂ in both, and no such range is 0.05 eV wide. Within that stretch it comes nearest at 1.72 eV, where ε is −2.9 + 23i across c and 5.4 + 22i along c."]}, "run_times": {"this_property": ["r²SCAN single point with independent-particle optics (11 atoms, 432 k-points, 166 bands, k·p interpolation between the k-points): 68 s on 4 vCPUs (AMD EPYC)."]}}